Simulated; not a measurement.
{"formula": "RbK4Pu3O12", "space_group": "Im-3m", "property": "magnetic ground state among collinear orders", "method": {"name": "r²SCAN", "program": "dft", "known_error": "On compounds of Ce, Yb and the actinides in our tests, it told rightly whether a magnet has a net moment or is an antiferromagnet in 29 of 41, and gave moments to 30 of 43 that have no magnetic order."}, "notes": ["The moments are spins alone, and a site's is that within a sphere whose radius is about 0.4 of its atom's shortest bond.", "A label such as O1 counts that element's sites, in the structure's order.", "The values with spin–orbit coupling rest on a further run, with no atom moved and the spins started along c. All the others leave it out. A small change in an actinide's spin doesn't show that the coupling matters little.", "A partly filled 5f shell has several states in r²SCAN, and a calculation can end in one that is up to 0.1 eV per atom above the lowest, with another gap and another ranking of the magnetic orders.", "The moments on plutonium are the spins alone, without the orbital moment, which opposes the spin and is usually as large or larger. The real moments on plutonium, and their order, may be quite different, or they may vanish.", "r²SCAN puts the filled 5f levels of plutonium too high and the empty ones too low, so the real gap may be much wider than r²SCAN's, as it was by 1.5 to 2 eV in our tests of three dioxides.", "The ground state's two gaps alone don't show whether spin–orbit coupling has inverted the bands.", "With spin–orbit coupling a gap in r²SCAN is usually too narrow, unless the bands are inverted, so it needn't be nearer the real one than the gap without."], "caution": "Some of these results are doubtful; see the notes after them.", "values": {"magnetic_order": "ferrimagnetic", "kind_of_order_is_decided_in_this_method": true, "net_moment_μB_per_formula_unit": 3.0, "magnetisation_T": 0.1, "site_moments_μB": {"Pu": [1.8, -0.98], "O1": [0.01, -0.12], "O2": [0.03, -0.09]}, "with_spin_orbit": {"sizes_of_spin_moments_μB": {"Pu": {"from": 0.89, "to": 1.64}}, "net_spin_moment_μB_per_formula_unit": 2.75}, "without_it_on_the_same_k_points": {"sizes_of_spin_moments_μB": {"Pu": {"from": 0.98, "to": 1.8}}, "net_spin_moment_μB_per_formula_unit": 3.0}, "list_of_orders_from_another_structure_or_filling": [{"order": "the ground state's order (spins opposed in 2/3 of the Pu–Pu pairs at 4.37 Å)", "energy_meV_per_magnetic_atom": -6.7}, {"order": "spins opposed in 1/3 of the Pu–Pu pairs at 4.37 Å", "energy_meV_per_magnetic_atom": -2.2}, {"order": "parallel spins", "energy_meV_per_magnetic_atom": 0}, {"order": "spins opposed in all of the Pu–Pu pairs at 4.37 Å", "energy_meV_per_magnetic_atom": 4.2}]}, "structure": {"cell": {"a": 8.736}, "sites": [["Rb", "2a", 0, 0, 0], ["K", "8c", 0.25, 0.25, 0.25], ["Pu", "6b", 0, 0.5, 0.5], ["O", "12d", 0.25, 0, 0.5], ["O", "12e", 0.2919, 0, 0]], "relaxed_in": "r²SCAN", "starting_structure": "a calculated one from the Alexandria database"}, "ground_state": {"method": "r²SCAN", "program": "dft", "energy_above_hull_meV_per_atom": 29}, "notes_on_the_results": {"notes": ["By their coarse meshes of k-points, the list's energies can be several meV off.", "The runs in the list of orders had another structure, spin state or filling of the orbitals than the ground state, so their energies don't measure the coupling of its spins.", "Spins are opposed in 2/3 of the Pu–Pu pairs at 4.37 Å and in 2/3 at 6.18 Å. The pairs that O bridges at over 140° are Pu–O–Pu at 4.37 Å (180°), 2/3 opposed.", "This is the lowest state found from 21 collinear starts. The list's distances and energies, per Pu, are from rougher runs with fewer k-points, on one structure close to the final one. With the two compared states relaxed and with the full k-points, this state lies 6.9 meV per Pu below parallel spins. The list leaves out further states, from +9.7 up.", "Parallel spins gain 47 meV per Pu on leaving the crystal's symmetry, under which the electrons share a degenerate level's orbitals equally. That comes from filling some of those orbitals rather than others, together with the distortion, and mostly from the filling if the atoms hardly move. The comparison of the orders allows for it.", "Spin–orbit coupling, which the search of orders leaves out, splits an f shell's levels by itself, so the real crystal may gain nothing by distorting.", "A distortion to a lower symmetry shifts atoms by up to 0.08 Å, which is averaged out in the structure that is given. Before that averaging, 1/3 of Pu has 6 O (2 at 1.82 and 4 at 2.11 Å) and 2/3 has 6 O (2 at 1.81, 2 at 2.18 and 2 at 2.26 Å)."]}}